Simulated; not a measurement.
{"formula": "PmCuMgSe3", "space_group": "P2_1/m", "property": "relaxed structure and formation energy", "method": {"name": "r²SCAN", "program": "our DFT code", "known_error": "On compounds of trivalent lanthanides with 4f in the core in our tests, it missed measured volumes by 1.5% and five formation enthalpies by 0.1 eV per atom on average. Its competing phases and elements may have used any of our builds. Put on one zero, their energies agreed within 0.13 meV per atom in nine of ten, but about one magnetic run in fifty ended in another state."}, "notes": ["A learned potential took the relaxation's first steps, and DFT finished it. No distortion of lower symmetry was looked for, except any that an order of spins or orbitals brings, so the crystal may be unstable against one.", "The hull is built from a list of measured and predicted phases of these elements, in the same method. Most of those were relaxed by a learned potential and then loosely by DFT, which in a few left the potential's cell as it was.", "The density takes Pm's mass number as 145.", "A label such as Se1 counts that element's sites, in the structure's order.", "Our list of phases has no other structure of this formula, so none was compared.", "Pm is calculated as trivalent, with its 4f electrons held in the core, so their moment and levels are left out. Its PAW file is pslibrary's, regenerated with an added f projector that was set by agreement with VASP.", "Holding 4f in the core leaves false steps in formation energy from one lanthanide to the next. The energy above the hull mostly cancels these steps. A frozen 4f shell overstates the lanthanides' contraction. In our r²SCAN tests against measured cells, insulators' volumes were typically 2% too large with Pr or Nd and 1 to 2% too small with Dy to Tm, against 0.5% too large with Y, La or Lu.", "Promethium has no stable isotope, so this crystal is radioactive.", "r²SCAN puts Cu's and Ag's filled d levels too high, so such a compound's gap is typically 0.6 to 1.1 eV too narrow, and can close."], "structure": {"cell": {"a": 7.968, "b": 3.934, "c": 8.696, "beta": 102.66}, "sites": [["Pm", "2e", 0.1853, 0.25, 0.2441], ["Cu", "2e", 0.0753, 0.25, 0.5766], ["Mg", "2e", 0.6609, 0.25, 0.1571], ["Se", "2e", 0.098, 0.25, 0.8633], ["Se", "2e", 0.5756, 0.25, 0.8435], ["Se", "2e", 0.7558, 0.25, 0.4828]], "relaxed_in": "r²SCAN", "before_relaxation": {"source": "a calculated one from the Alexandria database", "space_group": "P2_1/m", "cell": {"a": 7.984, "b": 3.95, "c": 8.76, "beta": 102.41}, "sites": [["Pm", "2e", 0.184, 0.25, 0.2462], ["Cu", "2e", 0.0754, 0.25, 0.5791], ["Mg", "2e", 0.6607, 0.25, 0.157], ["Se", "2e", 0.0971, 0.25, 0.8648], ["Se", "2e", 0.5775, 0.25, 0.8442], ["Se", "2e", 0.7536, 0.25, 0.4828]]}}, "values": {"formation_energy_eV_per_atom": -1.447, "energy_above_hull_meV_per_atom": 13, "band_gap_eV": 0.88, "gap_is_direct": true, "least_direct_gap_eV": 0.88, "density_g_per_cm3": 5.86, "volume_Å3_per_atom": 22.17, "magnetic_order_without_4f_moments": "none", "dimensions_of_bonding": 3, "is_polar": false, "nearest_neighbours_Å": {"Cu–Se": 2.46, "Mg–Se": 2.66, "Pm–Se": 2.95}, "neighbours": {"Pm": "7 Se at 2.95 to 3.23 Å and 1 Cu at 3.20 Å", "Cu": "4 Se (1 at 2.46 and 3 at 2.50 Å), 2 Cu at 2.53 Å and 1 Pm at 3.20 Å [CuSe₄ tetrahedron, angles 100 to 119°]", "Mg": "6 Se at 2.66 to 2.78 Å [MgSe₆ octahedron]", "Se1": "1 Cu at 2.46 Å, 2 Mg at 2.78 Å and 3 Pm (2 at 2.99 and 1 at 3.23 Å)", "Se2": "3 Mg (1 at 2.66 and 2 at 2.72 Å) and 2 Pm at 2.95 Å", "Se3": "3 Cu at 2.50 Å, 1 Mg at 2.77 Å and 2 Pm at 3.04 Å"}, "shortest_distances_of_other_pairs_Å": {"Cu–Mg": 3.39, "Mg–Mg": 3.85, "Pm–Pm": 3.93}, "lowest_mixture_of_other_formulas": [{"formula": "PmCuSe2", "space_group": "P2_1/c", "share_of_atoms": 0.667, "formation_energy_eV_per_atom": -1.454, "structure_is_by_analogy": true}, {"formula": "MgSe", "space_group": "P6_3mc", "share_of_atoms": 0.333, "formation_energy_eV_per_atom": -1.473, "structure_is_from": "the Materials Project"}], "energy_above_that_mixture_meV_per_atom": 13}, "notes_on_the_results": {"notes": ["Through its 7 Se, Pm shares faces with 2 Pm, edges with 2 Pm, 3 Cu and 4 Mg, and corners with 3 Cu and 6 Mg. Through its 4 Se, Cu shares edges with 3 Pm, 2 Cu and 2 Mg, and corners with 3 Pm, 2 Cu (Cu–Se–Cu 104°) and 1 Mg. Through its 6 Se, Mg shares edges with 4 Pm, 2 Cu and 4 Mg, and corners with 6 Pm and 1 Cu.", "The formation energy is relative to double hcp Pm, fcc Cu, hcp Mg and trigonal Se.", "The MgSe in the mixture lies 11 meV per atom below a measured form, which is in space group Fm-3m (COD 9008673).", "No moments survive from a start with parallel spins.", "The band gap is direct, at the zone-boundary point k = (0, 0, 0.5). The valence bands are as high at Γ, to within 0.01 eV. Here k is in the reciprocal axes of the conventional cell."]}, "run_times": {"relaxation_and_ground_state": ["The learned potential PET-OMat, first guess at the structure, which DFT may not use (12 atoms): 8 s on 4 vCPUs (Intel Xeon).", "Our DFT code, r²SCAN single point, 2 runs (12 atoms): 32 s (36 k-points, spin-polarised) and 44 s (150 k-points) on 4 vCPUs (Intel Xeon).", "Our DFT code, r²SCAN single point (12 atoms, 192 k-points): 16 s on 16 vCPUs (Intel Xeon).", "Our DFT code, r²SCAN relaxation (12 atoms, 72 k-points, 6 steps): 16 s on 16 vCPUs (Intel Xeon).", "Our DFT code, r²SCAN single point with band energies (12 atoms, 80 k-points, bands at 141 k-points): 17 s on 16 vCPUs (Intel Xeon).", "Our DFT code, r²SCAN single point with band energies (12 atoms, 80 k-points, bands at 21 k-points): 30 s on 4 vCPUs (Intel Xeon).", "Together these used 21 vCPU-minutes."]}}